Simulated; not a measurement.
{"formula": "Y3AmV4O16", "space_group": "C222", "property": "magnetic ground state among collinear orders", "method": {"name": "r²SCAN", "program": "dft", "known_error": "On compounds of Ce, Yb and the actinides in our tests, it told rightly whether a magnet has a net moment or is an antiferromagnet in 29 of 41, and gave moments to 30 of 43 that have no magnetic order."}, "notes": ["The moments are spins alone, and a site's is that within a sphere whose radius is about 0.4 of its atom's shortest bond.", "The values with spin–orbit coupling rest on a further run, with no atom moved and the spins started along c. All the others leave it out.", "Nearly all the compounds of Am from which the hull is built are copies of like elements' compounds, so a missing competing phase is likelier than usual.", "A partly filled 5f shell has several states in r²SCAN, and a calculation can end in one that is up to 0.1 eV per atom above the lowest, with another gap and another ranking of the magnetic orders. In our tests against measurement, r²SCAN bound trivalent americium too weakly, by about 0.8 eV for each Am atom, and tetravalent by 0.4. So it can make americium divalent where it really isn't.", "The moments on americium are the spins alone, without the orbital moment. In trivalent americium, the usual kind, the orbital moment cancels the spin, so americium may really have no moment.", "r²SCAN puts the filled 5f levels of americium too high and the empty ones too low, so the real gap may be much wider than r²SCAN's, as it was by 1.5 to 2 eV in our tests of three dioxides.", "With spin–orbit coupling a gap in r²SCAN is usually too narrow, so it needn't be nearer the real one than the gap without."], "caution": "Some of these results are doubtful; see the notes after them.", "values": {"magnetic_order": "ferromagnetic", "kind_of_order_is_decided_in_this_method": false, "net_moment_μB_per_formula_unit": 6.0, "magnetisation_T": 0.22, "site_moments_μB": {"Am": 5.4}, "with_spin_orbit": {"sizes_of_spin_moments_μB": {"Am": 5.2}, "net_spin_moment_μB_per_formula_unit": 5.83}, "without_it_on_the_same_k_points": {"sizes_of_spin_moments_μB": {"Am": 5.4}, "net_spin_moment_μB_per_formula_unit": 6.0}, "list_of_orders": [{"order": "spins opposed in half of the Am–Am pairs at 5.96 Å and none at 10.17 Å", "energy_meV_per_magnetic_atom": 0.0}, {"order": "spins opposed in half of the Am–Am pairs at 5.96 Å and all at 10.17 Å", "energy_meV_per_magnetic_atom": 0.0}, {"order": "spins opposed in none of the Am–Am pairs at 5.96 Å and all at 10.17 Å", "energy_meV_per_magnetic_atom": 0.0}, {"order": "parallel spins", "energy_meV_per_magnetic_atom": 0}, {"order": "spins opposed in all of the Am–Am pairs at 5.96 Å and all at 10.17 Å", "energy_meV_per_magnetic_atom": 0.4}]}, "structure": {"cell": {"a": 6.317, "b": 10.115, "c": 10.171}, "sites": [["Y", "2a", 0, 0, 0], ["Y", "4k", 0.25, 0.25, 0.2475], ["Am", "2c", 0.5, 0, 0.5], ["V", "2b", 0, 0.5, 0], ["V", "2d", 0, 0, 0.5], ["V", "4k", 0.25, 0.25, 0.7551], ["O", "8l", 0.0749, 0.3405, 0.6641], ["O", "8l", 0.0764, 0.1577, 0.8452], ["O", "8l", 0.1689, 0.094, 0.4078], ["O", "8l", 0.1729, 0.4083, 0.0915]], "relaxed_in": "r²SCAN", "starting_structure": "a guess, made by putting other elements into another crystal's structure, with its cell estimated from like compounds, by learned potentials and a fit to DFT's volumes"}, "ground_state": {"method": "r²SCAN", "program": "dft", "energy_above_hull_meV_per_atom": 2}, "notes_on_the_results": {"notes": ["By their coarse meshes of k-points, the list's energies can be several meV off.", "The lowest orders that were compared lie within 1 meV per magnetic atom of each other, so in this method the crystal would order only below about 10 K, if at all, unless other pairs of spins couple more strongly.", "The magnetic order is undecided, since the lowest states are too close to rank with confidence. One of them has opposed spins and no net moment, and the values are for another.", "This is the lowest state found from six collinear starts. The list's distances and energies, per Am, are from rougher runs with fewer k-points, on the structure relaxed from parallel spins. With the full k-points, and relaxed only where that promised a gain, the best other state lies within 0.1 meV per Am of it. The list leaves out further states, from +0.4 up."]}}